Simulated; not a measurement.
{"formula": "LaRhP", "space_group": "I4_1md", "property": "Bader charges", "method": {"name": "r²SCAN, with Bader's analysis of the density", "program": "our DFT code", "known_error": "In our tests on over 100 crystals, our DFT code's and VASP's mean charges of an element differed by 0.01 e in the median, and by about 0.3 e at most, in perchlorates, where our DFT code's match a calculation with all the electrons."}, "notes": ["A Bader charge is not an oxidation state: in a salt it's usually smaller, and in an alloy it also counts how the atoms share the space.", "Our own script averages the atoms' charges, and gives any maximum of the density on a bond between two like atoms of a non-metal or metalloid to those atoms.", "Electrons between the atoms, as in an electride, count as an atom's unless the density has a maximum there."], "caution": "The crystal's structure or ground state is in some doubt; see the notes after the results.", "structure": {"cell": {"a": 4.139, "c": 14.391}, "sites": [["La", "4a", 0, 0, 0], ["Rh", "4a", 0, 0, 0.4124], ["P", "4a", 0, 0, 0.5792]], "relaxed_in": "r²SCAN", "starting_structure": "a calculated one from the Materials Project"}, "values": {"mean_charges_e": {"La": 1.61, "Rh": -0.7, "P": -0.91}, "mean_basin_volumes_Å3": {"La": 20.6, "Rh": 20.7, "P": 20.3}}, "ground_state": {"method": "r²SCAN", "program": "our DFT code", "energy_above_hull_meV_per_atom": 0, "magnetic_order": "none"}, "notes_on_the_results": {"notes": ["The remaining notes are on the crystal's structure and ground state.", "Learned potentials relaxed some other structures of this formula and put them higher, and DFT didn't calculate them, so one may still be lower."]}, "run_times": {"this_property": ["Our DFT code, r²SCAN single point with Bader charges (6 atoms, 800 k-points): 16 s on 4 vCPUs (AMD EPYC)."]}}